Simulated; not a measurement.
{"formula": "Mg2Ru5B4", "space_group": "Pbam", "property": "pair of antisites", "of": {"defect": "Mg and Ru on each other's sites", "charge": 0}, "method": {"name": "r²SCAN supercell, relaxed in a fixed cell", "program": "dft", "known_error": "It wasn't checked against measurement; in our tests larger cells changed it by up to 0.52 eV, and may change it by more where the two atoms aren't neighbours or leave their sites."}, "notes": ["Two nearby atoms of unlike elements, from among B, Mg and Ru, were exchanged in a supercell of 88 atoms that repeats every 10.2 Å, and all atoms were relaxed in the fixed cell.", "An element's sites are numbered in the order in which the structure lists them."], "structure": {"cell": {"a": 8.358, "b": 9.993, "c": 2.947}, "sites": [["Mg", "4g", 0.1472, 0.1849, 0], ["Ru", "2b", 0, 0, 0.5], ["Ru", "4h", 0.1056, 0.7376, 0.5], ["Ru", "4h", 0.1554, 0.4521, 0.5], ["B", "4g", 0.0399, 0.5892, 0], ["B", "4g", 0.148, 0.8974, 0]], "relaxed_in": "r²SCAN", "starting_structure": "a measured one from the Crystallography Open Database"}, "values": {"energy_to_exchange_two_nearby_atoms_eV": 2.53}, "ground_state": {"method": "r²SCAN", "program": "dft", "energy_above_hull_meV_per_atom": 0, "magnetic_order": "none"}, "notes_on_the_results": {"notes": ["The cheapest pair that stays exchanged is Mg–Ru3 (3.05 Å), whose exchange takes 2.53 eV.", "The mean distance to the atoms that were nearest to each site goes from 2.69 to 2.69 Å with Ru on Mg's site (6 Ru and 5 B, which end at 2.56 to 3.06 Å) and from 2.25 to 2.38 Å with Mg on Ru3's site (6 B). Those atoms are each site's nearest before the swap, and needn't be so afterwards.", "The exchanged atoms' moments: Ru +1.2 μB, against +0.0 on its own site. Each is counted in a sphere whose size follows the atom's shortest bond, so part of a change can come from that. It has a moment of 1.84 μB.", "The final run's finer k-points lowered the swap's energy by 0.08 eV, which is included. A learned potential (PET-OMat) gave DFT its first guesses, and found no other low minimum by pushing the atoms around this pair, leaving aside any in which it goes back. Also relaxed: Mg–Ru2 (2.59 Å), at the same energy; Mg–Ru3 (3.21 Å), 0.11 eV higher; Mg–Ru1 (2.66 Å), 0.34 eV higher; Mg–Ru2 (2.69 Å), 0.36 eV higher; B2–Ru3 (2.27 Å), 1.82 eV higher; B2–Ru1 (4.70 Å), 2.36 eV higher; B1–Ru2 (4.28 Å), 5.13 eV higher; B2–Ru1 (5.16 Å), 5.60 eV higher. Part of that comparison is only on the relaxation's coarser k-points. B1–Mg (2.75 Å), B1–Ru2 (2.16 Å), B2–Ru1 (2.18 Å), B1–Ru3 (2.23 Å), B1–Ru3 (4.67 Å), B1–Ru2 (3.78 Å), B2–Ru3 (4.75 Å) and B2–Ru3 (4.62 Å) don't count, since on relaxing one of the two atoms goes back to its own site, or to another site of its element, or a like atom takes the site that it left. Further pairs were relaxed only with that potential, which puts B2–Ru2 (2.20 Å), B1–Ru1 (4.83 Å), B2–Mg (2.60 Å) and 9 more higher, though it can misrank them."]}, "run_times": {"this_property": ["The learned potential PET-OMat, relaxations of a supercell with an antisite pair, 2 runs (88 atoms): 93 s (18 defect positions) and 2.4 min (11 defect positions) on 16 vCPUs.", "r²SCAN relaxation in a fixed cell, 22 runs (88 atoms, 16 k-points): from 39 s (6 steps) to 6.5 min (spin-polarised, 6 steps) on 16 vCPUs, summing to 44 min.", "r²SCAN single point, 34 runs: from 13 s (22 atoms, 756 k-points) to 26 min (88 atoms, 189 k-points, spin-polarised) on 16 vCPUs, summing to 99 min.", "r²SCAN single point (22 atoms, 64 k-points): 21 s on 4 vCPUs (AMD EPYC).", "Together these used 39 vCPU-hours.", "Its runs, timed or not, include those on the perfect crystal."]}}